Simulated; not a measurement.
{"formula": "Y5ZrAs6", "space_group": "C2/m", "property": "relaxed structure and formation energy", "method": {"name": "r²SCAN", "program": "our DFT code", "known_error": "On compounds other than oxides and halides in our tests, it missed measured formation enthalpies by 0.06 eV per atom and volumes by 1.6% on average. Its competing phases and elements may have used any of our builds. Put on one zero, their energies agreed within 0.13 meV per atom in nine of ten, but about one magnetic run in fifty ended in another state."}, "notes": ["A learned potential took the relaxation's first steps, and DFT finished it. No distortion of lower symmetry was looked for, except any that an order of spins or orbitals brings, so the crystal may be unstable against one.", "The hull is built from a list of measured and predicted phases of these elements, in the same method. Most of those were relaxed by a learned potential and then loosely by DFT, which in a few left the potential's cell as it was.", "In our tests the cohesive energies of 22 transition metals missed by 0.4 eV per atom on average, and a compound carries its elements' errors in proportion.", "The states at the Fermi level are averaged over about 0.1 eV.", "A label such as Y1 counts that element's sites, in the structure's order.", "The formation energy is relative to hcp Y (ferromagnetic in r²SCAN, unlike the real metal; the moments lower that metal by about 40 meV per Y atom), ω-Zr (lower in r²SCAN than its usual form) and black As (not its usual form).", "Our list of phases has no other structure of this formula, so none was compared."], "structure": {"cell": {"a": 7.047, "b": 12.194, "c": 7.043, "beta": 109.53}, "sites": [["Y", "2a", 0, 0, 0], ["Y", "4g", 0, 0.3312, 0], ["Y", "4h", 0, 0.166, 0.5], ["Zr", "2d", 0, 0.5, 0.5], ["As", "4i", 0.258, 0, 0.7454], ["As", "8j", 0.2433, 0.3379, 0.7438]], "relaxed_in": "r²SCAN", "before_relaxation": {"source": "a calculated one from the Alexandria database", "space_group": "C2/m", "cell": {"a": 7.058, "b": 12.214, "c": 7.058, "beta": 109.48}, "sites": [["Y", "2a", 0, 0, 0], ["Y", "4g", 0, 0.3309, 0], ["Y", "4h", 0, 0.1659, 0.5], ["Zr", "2d", 0, 0.5, 0.5], ["As", "4i", 0.2578, 0, 0.7459], ["As", "8j", 0.2435, 0.3376, 0.7439]]}}, "values": {"formation_energy_eV_per_atom": -1.729, "energy_above_hull_meV_per_atom": 7, "cohesive_energy_eV_per_atom": 5.35, "band_gap_eV": 0.0, "states_at_fermi_level_per_eV_per_atom": 0.18, "unenhanced_sommerfeld_coefficient_mJ_per_K2_per_mol_of_atoms": 0.42, "density_g_per_cm3": 5.74, "volume_Å3_per_atom": 23.77, "magnetic_order": "none", "dimensions_of_bonding": 3, "is_polar": false, "nearest_neighbours_Å": {"Zr–As": 2.8, "Y–As": 2.87}, "neighbours": {"Y1": "6 As (4 at 2.87 and 2 at 2.95 Å) [YAs₆ octahedron, angles 87 to 93°]", "Y2": "6 As (4 at 2.88 and 2 at 2.93 Å) [YAs₆ octahedron]", "Y3": "6 As at 2.88 Å [YAs₆ octahedron]", "Zr": "6 As at 2.80 Å [ZrAs₆ octahedron]", "As1": "1 Zr at 2.80 Å and 5 Y (4 at 2.88 and 1 at 2.95 Å)", "As2": "1 Zr at 2.80 Å and 5 Y (1 at 2.87, 3 at 2.88 and 1 at 2.93 Å)"}, "lowest_mixture_of_other_formulas": [{"formula": "YAs", "space_group": "Fm-3m", "share_of_atoms": 0.833, "formation_energy_eV_per_atom": -1.816, "structure_is_from": "the Materials Project"}, {"formula": "ZrAs", "space_group": "P6_3/mmc", "share_of_atoms": 0.167, "formation_energy_eV_per_atom": -1.332, "structure_is_from": "the Materials Project"}], "energy_above_that_mixture_meV_per_atom": 7}, "repeats": [{"of": "relaxation and ground state", "report": ["VASP relaxed Y₅ZrAs₆ again in r²SCAN, from our DFT code's structure but with its own starting spins, with VASP's own PAW files and energies of the elements. Our DFT code's values are in brackets.", "It has space group C2/m, with a = 7.043 Å (7.047 Å), b = 12.200 Å (12.194 Å), c = 7.039 Å (7.043 Å), β = 109.44° (109.53°), and no atom shifted by more than 0.001 Å within the cell.", "Formation energy: −1.731 eV per atom (−1.729).", "Volume: 23.76 Å³ per atom (23.77).", "Gap: 0.00 eV (0.00)."], "run_times": {"this_calculation": ["The learned potential PET-OMat, finite-difference Hessian to precondition DFT's relaxation (12 atoms): 11 s on 4 vCPUs (AMD EPYC)."]}}], "notes_on_the_results": {"notes": ["Through their 6 As, Y1 and Y2 each share edges with 10 Y and 2 Zr, and corners with 4 Y (Y–As–Y 177°) and 2 Zr. Through its 6 As, Y3 shares edges with 9 Y and 3 Zr, and corners with 6 Y (Y–As–Y 177°). Through its 6 As, Zr shares edges with 12 Y, and corners with 6 Y.", "The relaxed crystal is itself among the listed phases, one from Alexandria.", "No lower state came from starting with parallel or opposed spins."]}, "run_times": {"relaxation_and_ground_state": ["The learned potential PET-MAD, first guess at the structure, which DFT may not use (12 atoms): 18 s on 4 vCPUs (AMD EPYC).", "Our DFT code, r²SCAN single point, 6 runs (12 atoms): from 16 s (5×5×5 k-mesh, light settings) to 19 s (144 k-points, light settings) on 4 vCPUs (AMD EPYC), summing to 1.7 min.", "Our DFT code, r²SCAN single point, 10 runs: from 8 s (12 atoms, 180 k-points, light settings) to 42 s (24 atoms, 90 k-points, spin-polarised, light settings) on 16 vCPUs (AMD EPYC), summing to 3.5 min.", "Our DFT code, r²SCAN relaxation (12 atoms, 135 k-points, 4 steps): 13 s on 16 vCPUs (AMD EPYC).", "Our DFT code, r²SCAN single point with band energies (12 atoms, 180 k-points, bands at 230 k-points): 18 s on 16 vCPUs (AMD EPYC).", "Together these used 73 vCPU-minutes."]}}